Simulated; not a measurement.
{"formula": "Sc4IrZn3", "space_group": "P4/mmm", "property": "optical response and colour of a metal", "method": {"name": "r²SCAN", "program": "dft", "known_error": "In our tests on 21 metals, its reflectance near 633 nm missed the measured one by 4 percentage points in the median, but by 19 to 28 in copper, TiN and AuAl₂, and in an earlier test by 38 in VN."}, "notes": ["The spectrum is that of independent particles, without local fields or spin–orbit coupling. The free electrons' damping isn't calculated, but taken as 0.1 eV. The transitions between bands are smeared by 0.1 eV, and their lifetimes, which would smooth peaks and dips, are left out.", "A reflectance is a flat surface's at normal incidence, and the colour is that of its mirror reflection in daylight. They and ε are means over polarisations. The film is free-standing and has that mean ε, and the sunlight is AM1.5G. The sphere is far smaller than the wavelength, and a value for a range is a mean over photon energy.", "The lowest plasmon is taken as the first energy at which ε₁ rises through zero with an ε₂ under 2, or under 5 if that zero is sharp. The strongest peak of energy loss can lie far higher. Over 8 eV ε₁ often grazes zero, so the plasmon can be many eV wide, and another zero could have counted. Its energy hasn't been tested against measurement."], "values": {"unscreened_plasma_energy_of_free_electrons_eV": 3.61, "polarisation_of_plasmon_and_onset": "none, as they are those of the mean ε", "lowest_plasmon_eV": 13.51, "interband_onset_eV": null, "reflectance_percent": {"450 nm": 41, "550 nm": 47, "633 nm": 49, "650 nm": 49}, "permittivity_at_633_nm": {"ε1": 0.99, "ε2": 16}, "interband_ε2": {"0.5 eV": 74, "0.75 eV": 28, "1 eV": 14, "1.25 eV": 14, "1.5 eV": 17, "2 eV": 15, "3 eV": 11, "5 eV": 11}, "colour_CIELAB": {"L*": 74, "a*": 0, "b*": 6, "C*": 6}, "sunlight_absorbed_by_an_opaque_piece_percent": 47, "daylight_through_a_10_nm_film_percent": 31, "width_of_hyperbolic_range_eV": 0.0, "absorption_of_a_small_sphere_in_water_um2_per_um3": {"400 to 700 nm": 18, "700 to 1350 nm": 8.1}, "mean_interband_ε2_from_800_to_2500_nm": 23}, "structure": {"cell": {"a": 4.647, "c": 6.616}, "sites": [["Sc", "4i", 0, 0.5, 0.2426], ["Ir", "1a", 0, 0, 0], ["Zn", "1b", 0, 0, 0.5], ["Zn", "1c", 0.5, 0.5, 0], ["Zn", "1d", 0.5, 0.5, 0.5]], "relaxed_in": "r²SCAN", "starting_structure": "a calculated one from the Alexandria database"}, "ground_state": {"method": "r²SCAN", "program": "dft", "energy_above_hull_meV_per_atom": 1, "magnetic_order": "none"}, "notes_on_the_results": {"notes": ["The mean ε₁ first rises through zero at 1.30 eV, but with an ε₂ of 15 that is too damped to count as a plasmon. The lowest zero that is sharp, or has little loss, is the plasmon at 13.51 eV.", "Up to 8 eV, the mean ε₂ of the transitions between bands has a local peak of 17 at 1.6 eV. It is already over 1 at 0.3 eV, the lowest energy that is looked at, so no onset is given. A clear window, in which it stays under 1 just above the plasmon, is looked for only where the plasmon lies under 5 eV.", "At 633 nm, depending on the polarisation, it reflects 48% across c and 50% along c, a contrast of 2 points.", "The absorption of a small sphere of it in water has no strong, clear peak between 0.5 and 5 eV, but rises to 47 μm² per μm³ by 5 eV. The sphere's plasmon needs ε₁ near −3.5 and a small ε₂.", "From 1.20 eV to 1.37 eV, ε₁ is negative for one polarisation and positive for another. But to count as hyperbolic it has to be larger in size than ε₂ in both, and no such range is 0.05 eV wide. Within that stretch it comes nearest at 1.27 eV, where ε is −2.4 + 15i across c and 2.4 + 14i along c."]}, "run_times": {"this_property": ["r²SCAN single point with independent-particle optics (8 atoms, 400 k-points, 100-point k-mesh for the optics, 118 bands, k·p interpolation between the k-points): 52 s on 4 vCPUs (AMD EPYC)."]}}